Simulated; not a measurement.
{"formula": "Ba2YNbO6", "space_group": "C2/m", "property": "effective masses", "method": {"name": "r²SCAN without spin–orbit coupling or phonons, as the bare bands' conductivity masses, averaged over each edge's carriers at 300 K", "program": "The DFT code and BoltzTraP2 26.3.1", "known_error": "In our tests against HSE06 with spin–orbit coupling, r²SCAN's mean masses were 8% off for the electrons of 12 semiconductors and 13% off for the holes of nine, which were mostly too light."}, "notes": ["A carrier's mass is the harmonic mean over directions.", "The distance to the next band is the least at one k-point, among the states within 0.1 eV of the edge.", "Coordinates of k are in the reciprocal axes of the conventional cell.", "The remaining notes are on the crystal's structure and ground state.", "In a wide-gap oxide of Ti, V, Nb, Ta, Mo or W, the gap in r²SCAN is typically 0 to 15% below the measured edge of absorption, by our tests."], "caution": "Some of these results are doubtful; see the notes after them.", "values": {"electron_mass_mₑ": 0.82, "electron_masses_by_direction_mₑ": {"along b": 0.68, "along c": 0.7, "normal to the bc plane": 1.3}, "electron_density_of_states_mass_mₑ": 3.8, "effective_density_of_conduction_states_at_300_K_per_cm3": 1.9e+20, "conduction_bottom_at": "zone-boundary point k = (1, 0, 0)", "distance_to_the_next_conduction_band_eV": 0.0, "hole_mass_mₑ": 2.7, "hole_masses_by_direction_mₑ": {"at 2° from c": 2.5, "along b": 2.5, "at 2° from the normal to the bc plane": 3.1}, "hole_density_of_states_mass_mₑ": 10, "effective_density_of_valence_states_at_300_K_per_cm3": 8.5e+20, "valence_top_at": "zone-boundary point k = (0.5, 0.5, −0.5)", "distance_to_the_next_valence_band_eV": 0.01}, "structure": {"cell": {"a": 10.343, "b": 5.973, "c": 5.992, "beta": 125.34}, "sites": [["Ba", "4i", 0.2497, 0, 0.7487], ["Y", "2a", 0, 0, 0], ["Nb", "2d", 0, 0.5, 0.5], ["O", "4i", 0.2646, 0, 0.2274], ["O", "8j", 0.0191, 0.2639, 0.2841]], "relaxed_in": "r²SCAN", "starting_structure": "a calculated one from the Alexandria database"}, "ground_state": {"method": "r²SCAN", "program": "dft", "energy_above_hull_meV_per_atom": 0, "magnetic_order": "none"}, "notes_on_the_results": {"notes": ["The valence band comes within 0.02 eV of its top at the zone-boundary point k = (1, 0, 0) too.", "HSE06 puts the conduction bottom at Γ, so the electrons' masses may differ from these."]}, "run_times": {"this_property": ["r²SCAN single point with band energies, 2 runs (10 atoms, 4×4×4 k-mesh): 6 s (bands at 1 k-point) and 15 s (bands at 100 k-points) on 4 vCPUs (AMD EPYC).", "r²SCAN single point with band energies, 4 runs (10 atoms, 4×4×4 k-mesh): from 5 s (bands at 265 k-points) to 11 s (bands at 320 k-points) on 16 vCPUs (AMD EPYC), summing to 30 s.", "BoltzTraP2, band interpolation and Boltzmann transport (10 atoms, 9 bands, 625 irreducible k-points): 9 s on 4 vCPUs (AMD EPYC).", "Together these used 10 vCPU-minutes."]}}